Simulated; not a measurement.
{"step": "the O vacancy + H₂ → 2 H on its cations", "site": "a vacancy of O", "place": "3.2 Å into the amorphous HfO₂ from interface 1, monolayer WSe₂ under amorphous HfO₂", "stack": "amorphous HfO₂ on monolayer WSe₂", "series": ["the reactions of one O vacancy (at O136, a vacancy of O) in a stack of amorphous HfO₂ on monolayer WSe₂, by the reagent", "the step the O vacancy + H₂ → 2 H on its cations, at the O vacancy of amorphous HfO₂ in a stack of amorphous HfO₂ on monolayer WSe₂, by its depth at interface 1, monolayer WSe₂ under amorphous HfO₂"], "model": "The clean cell has 210 atoms and is 13.2 × 11.4 Å in the plane. It repeats 6 Å of monolayer WSe₂ and 14 Å of amorphous HfO₂, with no vacuum. The periodic stack alternates unstrained monolayer WSe₂ with amorphous HfO₂, whose outermost O atoms are 12 Å apart, across van der Waals gaps. Two Se atoms have weak bonds, of 3.2 and 3.3 Å, to exposed Hf. The oxide's faces have 2.7 hydroxyl groups per nm². The oxide was melted and quenched alone, between flat walls, on the learned potential NEP89, and then annealed on the learned potential PET-MAD, while a restraint kept the film from polarising along the normal. This one was chosen from 8 that r²SCAN+rVV10 relaxed, by their energies, gaps, built-in fields and odd coordinations. r²SCAN+rVV10 aged it by keeping whichever of 126 local disturbances lowered it, and relaxed its atoms and its period. It is one model of many possible local structures.", "method": "Plane-wave PAW DFT in our DFT code, with waves that fade out about a cutoff of 510 eV and end at 561, the one k-point (¼, ¼, ¼) and 0.01 eV of Gaussian smearing. A model of springs sketched routes for this step, with its possible partners and the sides from which they meet. PET-MAD and another learned potential followed those, and proposed 2 routes. The meta-GGA r²SCAN took a single point at each one's top, and relaxed the ends of each, with all atoms free in a fixed lattice. It ran a climbing-image nudged elastic band of five inner images on 1 of them. That path dipped under an end, so it was run again from the dip. The screened hybrid HSE06 then relaxed that route's ends and band again. The values in the double range-separated hybrid HISS are single points on HSE06's structures. The values in the GGA RPBE are single points on r²SCAN's structures. In this stack r²SCAN has rVV10 and HSE06 has D3(BJ), and the others have no dispersion. The periodic images of each stage's fitted dipole are removed by this study's own model of layered dielectrics. In the model that corrects for periodic images, the sheet has its bulk crystal's permittivities over one layer's spacing, and a further 0.6 Å of vacuum, with smoothed edges, parts it from the insulator on each side. That width was fitted to the far atoms' potentials in 58 charged states of such stacks with glasses, and in five with h-BN. Every functional's start, top and end were solved with a search for lower electronic states. This is one step at one site of one model, and another mechanism can be lower. The energies have no vibrations, tunnelling or temperature.", "known_errors": "Against 10 measured activation energies of H₂'s reaction with dangling bonds and of the H's loss, with zero-point terms, HSE06 was 0.35 eV off on average (16% of their size). That missed our marks, but beat predicting no change between like cases. The others' mean misses were: HISS 0.36 eV (17%), r²SCAN 0.39 eV (18%). At the Si and Ge of a channel, its barriers counted from H₂ in the gas were on average 0.33 eV too low (21%), and its energies to free an H atom 0.48 eV too high (18%). Some of the measured barriers count from H₂ dissolved in the oxide, which could move that first error by 0.1 eV (6%) either way. Those are all in Si, SiGe, SiC or SiO₂, and no other material's, passivant's or step's energy was checked. In 162 cases drawn at random, a wider search from another seed found a top over 0.1 eV lower in r²SCAN for 11, by up to 1.05 eV (65% of its barrier). In 124 cases, VASP's r²SCAN barrier on the same structures differed by 0.01 eV on average (0.9%). A site alone was relaxed once from the clean stack's structure, with no search for lower forms. ", "notes": ["In HSE06 O101 has left its own site at the start, and lies 0.7 Å from the vacancy's. So the vacancy has moved, and the energies that use the start include that move.", "In HSE06 and r²SCAN an atom over 5 Å away moves by over 0.4 Å between the ends, so the energies may include a change in the stack itself.", "In r²SCAN the path passes a well of at least 0.22 eV, so it is more than one step, and only one of its tops was climbed.", "The two paths differ in whether Hf70–O145 changes, so some of the functionals' spread may come from that.", "In HSE06, HISS, r²SCAN and RPBE the start has two electrons in the stack's own bands, or on atoms further from the site. Its energy then may depend on this thin cell, so no barrier or reaction energy uses it.", "In HSE06 the top is lower with more unpaired spins than the path had, and has that state's energy, without a relaxation of its own.", "In HISS the top has an electron in the stack's own bands, or on atoms further from the site. Its energy then may depend on this thin cell, so no barrier or reaction energy uses it."], "conventions": "The reaction energy is the end's less the start's. Each is this route's own local minimum, with the reactants or the products side by side, and their lowest form can lie well under it. Atoms keep their numbers in the clean stack, but for added ones and the site's own H, which follow those, and z runs across the layers. Each near atom is given in one periodic image, so a bond may cross the cell's edge. An IAO charge is an atom's charge in our DFT code's intrinsic atomic orbitals.", "bonds_in_HSE06": {"broken": ["Se8–Hf83", "Hf64–O194", "Hf82–H212", "H211–H212"], "formed": ["Hf52–O101", "Hf54–O148", "Hf58–H211", "Hf58–H212", "Hf63–H211", "Hf64–O101", "Hf65–O178", "Hf70–O145", "Hf80–O194", "Hf89–O175", "Hf94–H212"]}, "reverse_barrier_eV": {"HSE06": 2.27, "r²SCAN": 2.24, "RPBE": 2.19}, "paths": {"HSE06": {"distance_along_it_angstrom": [0.0, 1.33, 3.06, 4.83, 7.17, 9.17, 11.35], "uncorrected_energy_eV": [0.0, 0.28, -1.05, -1.09, -0.98, -1.6, -2.05], "lengths_angstrom": {"Se8–Hf83": [3.05, 3.24, 3.36, 3.43, 3.38, 3.4, 3.39], "Hf52–O101": [3.45, 3.11, 2.35, 2.3, 2.21, 2.21, 2.23], "Hf54–O148": [3.08, 3.05, 3.12, 2.56, 2.48, 2.44, 2.51], "Hf58–H211": [2.63, 2.76, 2.08, 2.02, 1.99, 1.98, 1.97], "Hf58–H212": [3.0, 2.6, 1.96, 1.9, 1.99, 2.12, 2.16], "Hf63–H211": [3.39, 4.02, 4.07, 4.08, 3.34, 2.04, 1.99], "Hf64–O101": [4.21, 4.01, 3.85, 3.89, 3.2, 2.26, 2.07], "Hf64–O194": [2.2, 2.23, 2.19, 2.19, 2.32, 2.64, 3.27], "Hf65–O178": [3.12, 3.08, 3.03, 2.21, 2.2, 2.2, 2.51], "Hf70–O145": [3.29, 3.27, 3.39, 3.56, 2.45, 2.5, 2.78], "Hf80–O194": [3.52, 3.53, 3.63, 3.62, 3.57, 3.19, 2.47], "Hf82–H212": [2.29, 2.94, 3.6, 3.59, 3.43, 3.21, 3.21], "Hf89–O175": [3.3, 3.24, 3.28, 3.24, 3.0, 2.75, 2.38], "Hf94–H211": [2.82, 2.96, 3.16, 3.13, 3.33, 3.31, 3.31], "Hf94–H212": [2.93, 2.21, 1.79, 1.79, 1.82, 1.91, 1.92], "H211–H212": [0.76, 0.83, 1.74, 1.75, 1.77, 2.1, 2.14]}}, "r²SCAN": {"distance_along_it_angstrom": [0.0, 1.97, 3.64, 4.97, 7.12, 9.26, 11.31], "uncorrected_energy_eV": [0.0, 0.3, -1.05, -1.1, -0.88, -1.62, -2.03], "lengths_angstrom": {"Se8–Hf83": [3.07, 3.24, 3.38, 3.41, 3.37, 3.39, 3.39], "Hf52–O101": [3.43, 2.41, 2.32, 2.33, 2.23, 2.24, 2.25], "Hf54–O148": [3.05, 3.03, 3.09, 2.54, 2.48, 2.44, 2.5], "Hf58–H211": [2.63, 2.48, 2.06, 2.04, 2.0, 1.98, 1.97], "Hf58–H212": [3.0, 2.48, 1.94, 1.91, 1.98, 2.12, 2.15], "Hf63–H211": [3.44, 3.41, 4.08, 4.08, 3.38, 2.01, 1.99], "Hf64–O101": [4.22, 3.67, 3.86, 3.88, 3.19, 2.21, 2.07], "Hf64–O194": [2.23, 2.27, 2.19, 2.2, 2.33, 2.7, 3.27], "Hf65–O178": [3.02, 3.06, 2.95, 2.3, 2.21, 2.22, 2.44], "Hf80–O194": [3.51, 3.57, 3.63, 3.62, 3.57, 3.12, 2.46], "Hf82–H212": [2.28, 3.07, 3.62, 3.62, 3.47, 3.23, 3.23], "Hf89–O175": [3.28, 3.1, 3.27, 3.24, 2.98, 2.7, 2.38], "Hf94–H211": [2.82, 2.94, 3.16, 3.14, 3.31, 3.33, 3.32], "Hf94–H212": [2.97, 2.24, 1.79, 1.78, 1.82, 1.91, 1.92], "H211–H212": [0.76, 0.79, 1.76, 1.76, 1.76, 2.13, 2.15]}}}, "hydrogen's_vibrations_in_r²SCAN": {"moving_atoms_with_all_others_held": ["H211", "H212"], "harmonic_modes_per_cm": {"start": [508, 602, 680, 787, 954, 4042], "top": ["239i", 457, 569, 635, 835, 3449], "end": [801, 914, 962, 1186, 1501, 1558]}, "zero_point_energy_to_add_eV": {"barrier": {"H": -0.101, "D": -0.071}, "reverse_barrier": {"H": -0.061, "D": -0.043}, "reaction_energy": {"H": -0.04, "D": -0.029}}}, "rates": {"about": "Estimates as (kT/h) exp(−barrier/kT), with any zero-point term above, and with no entropy or tunnelling. They are for atoms that already lie as at that end, so the supply of a reactant isn't in them. A barrier under 0.15 eV has none, nor has a path with no top between its ends, or an end that is held or that lies over a dip. The isotope ratio is from the harmonic partition functions of the modes above. An error of 0.1 eV is a factor of 18 at 125 °C, and of 6 at 400 °C.", "reverse at 125 °C": {"log10_per_second": {"HSE06": -15.0, "r²SCAN": -14.7, "RPBE": -14.0}, "spread_in_decades": 1.0, "rate_over_that_with_D_for_every_moving_H": 1.4}, "reverse at 400 °C": {"log10_per_second": {"HSE06": -3.4, "r²SCAN": -3.2, "RPBE": -2.8}, "spread_in_decades": 0.6, "rate_over_that_with_D_for_every_moving_H": 1.2}}, "electrons_in_HSE06": {"gap of monolayer WSe₂, eV": 1.75, "start": {"iao_charges": {"H211": 0.09, "H212": -0.03, "Hf94": 1.37, "Hf58": 1.48, "Hf63": 1.57}}, "top": {"iao_charges": {"H211": -0.09, "H212": 0.03, "Hf94": 1.15, "Hf58": 1.48, "Hf63": 1.54}, "hirshfeld_spins": {"Hf94": 0.12, "W17": -0.07, "Hf82": 0.06, "W6": -0.05}, "localised orbitals over the valence edge of monolayer WSe₂": [{"eV": 1.34, "spin": "up", "filling": 1.0, "largest_shares": {"Hf94": 0.23, "H212": 0.15, "H211": 0.12, "W6": 0.05}}, {"eV": 1.62, "spin": "down", "filling": 1.0, "largest_shares": {"Hf94": 0.16, "W6": 0.09, "Se7": 0.06, "W17": 0.05}}]}, "end": {"iao_charges": {"H211": -0.28, "H212": -0.25, "Hf94": 1.38, "Hf58": 1.43, "Hf63": 1.47}, "localised orbitals over the valence edge of monolayer WSe₂": [{"eV": -2.13, "spin": "both", "filling": 1.0, "largest_shares": {"H211": 0.12, "O139": 0.06, "O189": 0.06, "O110": 0.05}}]}}, "ends_in_HSE06": {"start": [{"atom": "H211", "bonds_angstrom": {"H212": 0.76}}, {"atom": "H212", "bonds_angstrom": {"H211": 0.76, "Hf82": 2.286}, "bond_angles_degrees": [87.0]}, {"atom": "Hf94", "bonds_angstrom": {"O150": 1.935, "O132": 2.044, "O185": 2.112, "O128": 2.131, "Se7": 2.772}}, {"atom": "Hf58", "bonds_angstrom": {"O101": 1.927, "O176": 2.074, "O157": 2.081, "O145": 2.109, "O152": 2.154, "O151": 2.162}}, {"atom": "Hf63", "bonds_angstrom": {"O150": 1.942, "O101": 1.969, "O143": 2.049, "O188": 2.177, "O194": 2.202, "O165": 2.22}}], "end": [{"atom": "H211", "bonds_angstrom": {"Hf58": 1.971, "Hf63": 1.993}, "bond_angles_degrees": [121.2]}, {"atom": "H212", "bonds_angstrom": {"Hf94": 1.918, "Hf58": 2.161, "Hf73": 2.443}, "bond_angles_degrees": [87.9, 106.2, 130.8]}, {"atom": "Hf94", "bonds_angstrom": {"H212": 1.918, "O150": 1.939, "O132": 2.033, "O128": 2.099, "O185": 2.117, "Se7": 3.122}}, {"atom": "Hf58", "bonds_angstrom": {"H211": 1.971, "O176": 2.087, "O152": 2.136, "O145": 2.148, "O151": 2.151, "H212": 2.161, "O157": 2.2, "O101": 2.543}}, {"atom": "Hf63", "bonds_angstrom": {"O150": 1.977, "H211": 1.993, "O143": 2.097, "O194": 2.128, "O188": 2.136, "O101": 2.205, "O165": 2.232}}]}, "near_atoms_in_HSE06_angstrom": {"start": {"H212": [-0.32, -0.57, 0.66], "H211": [-0.44, 0.16, 0.51], "Hf94": [0.26, -0.22, -2.2], "O101": [0.03, 1.94, 0.13], "O185": [0.25, -1.98, -1.03], "O128": [-1.74, -0.62, -1.57], "Hf58": [1.56, 1.69, 1.26], "Hf73": [1.96, -1.77, 0.05], "O132": [2.14, -0.24, -1.39], "O157": [2.47, -0.18, 1.29], "O152": [0.49, 0.53, 2.73], "Hf82": [-1.41, -0.23, 2.63], "O163": [-2.61, 0.64, 1.3], "O150": [-0.27, 1.62, -2.5], "Hf68": [-1.77, -2.47, -0.55], "O113": [-1.52, -2.21, 1.52], "O173": [1.2, -2.45, 1.89], "Hf63": [-0.83, 3.02, -1.28], "O143": [-2.65, 2.29, -0.7], "O176": [2.94, 2.14, -0.22], "O145": [0.78, 3.23, 2.47], "O156": [-1.91, 3.07, 2.54], "Hf80": [-3.4, 2.64, 1.25], "O151": [3.16, 2.72, 2.3], "O188": [0.87, 4.34, -1.64], "O194": [-0.73, 4.67, 0.18], "H204": [1.54, 4.13, -2.3], "Se7": [-0.45, -0.9, -4.79], "Hf52": [-0.65, 4.61, 2.21], "Hf98": [2.02, 2.69, 4.08], "Hf64": [0.92, -5.4, -0.36], "O165": [-2.12, 4.63, -2.11], "Hf70": [-1.63, 2.8, 4.68], "O175": [-3.39, 4.7, 0.88], "H206": [-2.71, 4.47, -2.87], "O148": [4.72, -1.0, 5.22], "Hf54": [2.39, -0.76, 7.22], "Hf89": [-6.4, 5.13, -0.39], "Se8": [-0.58, -0.88, -8.4], "Hf83": [-0.81, -1.01, 8.68], "Hf65": [4.72, -4.0, 8.03], "O178": [-5.87, -5.15, 6.77]}, "top, those over 0.1 Å from the start": {"H212": [0.0, 0.0, 0.0], "H211": [-0.24, -0.34, 0.72], "Hf94": [0.35, -0.16, -2.18], "O101": [-0.04, 2.24, 0.23], "O185": [0.31, -2.0, -1.15], "O132": [2.24, -0.24, -1.43], "O194": [-0.84, 4.81, 0.14], "Se7": [-0.54, -0.92, -4.89], "H206": [-2.81, 4.52, -2.82], "Se8": [-0.6, -0.91, -8.26]}, "end, those over 0.1 Å from the start": {"H212": [0.39, 0.13, -0.05], "H211": [-0.51, 2.02, 0.44], "Hf94": [0.24, -0.15, -1.94], "O101": [0.66, 4.04, 0.29], "O185": [0.23, -2.1, -1.11], "Hf58": [1.34, 1.72, 1.07], "O132": [2.22, -0.38, -1.53], "O157": [2.54, -0.12, 1.21], "O152": [0.43, 0.36, 2.45], "Hf82": [-1.47, -0.29, 2.54], "O150": [-0.08, 1.76, -2.08], "Hf63": [-0.89, 3.25, -1.07], "O176": [2.85, 2.12, -0.31], "O145": [0.46, 2.89, 2.64], "O156": [-2.13, 3.15, 2.57], "Hf80": [-3.48, 2.77, 1.15], "O151": [2.9, 2.71, 2.17], "O188": [0.22, 4.83, -1.98], "O194": [-1.83, 4.46, 0.41], "H204": [-0.14, 5.21, -2.79], "Se7": [-0.42, -0.85, -4.91], "Hf52": [-0.63, 4.5, 2.05], "O165": [-2.37, 4.54, -2.14], "Hf70": [-1.56, 2.77, 4.56], "O175": [-4.24, 4.66, 0.75], "H206": [-3.13, 4.06, -2.5], "O148": [4.38, -0.94, 5.46], "Hf54": [2.46, -0.81, 7.08], "Hf89": [-6.34, 5.1, -0.28], "Se8": [-0.49, -0.85, -8.19], "Hf83": [-0.75, -1.08, 8.56], "Hf65": [4.94, -4.11, 7.96], "O178": [-6.13, -5.0, 6.99]}}, "run_times": ["r²SCAN relaxation in our DFT code (210 atoms): 117 s on 16 vCPUs (AMD EPYC).", "r²SCAN single point with a search for lower states in our DFT code (210 atoms): 329 s on 32 vCPUs (AMD EPYC).", "sketches of the reaction's routes from a model of springs: 5 s on 2 vCPUs (AMD EPYC).", "searches for saddles and their ends with a learned potential, and not DFT (211 atoms): 17 s on one shared H100.", "r²SCAN single point in our DFT code, 2 runs (211 atoms): 92 to 93 s each on 16 vCPUs (AMD EPYC).", "r²SCAN relaxation of a reaction's end in our DFT code, 7 runs (211 atoms): 284 to 779 s each on 16 vCPUs (AMD EPYC, Intel Xeon, Intel Xeon 6975P-C, Intel Xeon Platinum 8488C).", "search of the reaction's routes with the learned potential PET-MAD (211 atoms): 1,071 s on 16 vCPUs (AMD EPYC).", "r²SCAN elastic band in our DFT code, 2 runs (211 atoms): 2,804 to 5,061 s each on 32 vCPUs (Intel Xeon).", "r²SCAN single point with a search for lower states in our DFT code, 4 runs (209 to 211 atoms): 28 to 32 s each on one H100.", "r²SCAN relaxation of a reaction's end in our DFT code (209 atoms): 19 s on one H100.", "HSE06 relaxation in our DFT code (210 atoms): 37 s on one H200.", "HSE06 single point with a search for lower states in our DFT code (210 atoms): 66 s on one H200.", "HSE06 relaxation of a reaction's end in our DFT code, 3 runs (209 to 211 atoms): 23 to 33 s each on one H100.", "HSE06 elastic band in our DFT code (211 atoms): 266 s on one H100.", "HSE06 single point with a search for lower states in our DFT code, 4 runs (209 to 211 atoms): 66 to 267 s each on one H100.", "HISS single point with a search for lower states in our DFT code, 4 runs (209 to 211 atoms): 92 to 203 s each on one H100.", "HISS single point with a search for lower states in our DFT code (210 atoms): 122 s on one H200.", "RPBE single point with a search for lower states in our DFT code, 5 runs (209 to 211 atoms): 13 to 20 s each on one H100.", "r²SCAN displacements of hydrogen in our DFT code, 3 runs (211 atoms): 833 to 1,490 s each on 16 vCPUs (Intel Xeon, Intel Xeon 6975P-C)."]}